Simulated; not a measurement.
{"formula": "Bi3In3S8", "space_group": "R-3m", "property": "electric field gradients and quadrupole couplings", "method": {"name": "r²SCAN+rVV10", "program": "dft", "known_error": "In our tests on 74 crystals, 83 quadrupole couplings of various elements lay typically 10% from the measured ones, and within 25% four times in five, though small ones can be far off."}, "notes": ["The gradients are for atoms at rest. Vzz is the tensor's principal value of largest size. A coupling is the size of eQVzz/h, for the isotope's tabulated quadrupole moment Q (Stone, IAEA, INDC(NDS)-0833, 2021, and for Bi arXiv:2503.19488). A site's number counts its element's sites in the structure's order. The gradients are calculated with harder PAW data than usual, which can change the gradients at elements other than Bi by about a tenth.", "Spin–orbit coupling is left out, which can move the gradients at and beside Bi and In. In our tests it moved some heavy elements' by next to nothing, and Bi's in Bi₂Se₃ by over half."], "caution": "Some of these results are doubtful; see the notes after them.", "structure": {"cell": {"a": 8.145, "c": 19.346}, "sites": [["Bi", "9d", 0.5, 0, 0.5], ["In", "3a", 0, 0, 0], ["In", "6c", 0, 0, 0.3817], ["S", "6c", 0, 0, 0.2487], ["S", "18h", 0.1568, 0.8432, 0.0806]], "relaxed_in": "r²SCAN+rVV10", "starting_structure": "a calculated one from the Alexandria database"}, "values": {"sites": {"Bi": {"Vzz_1e21_V_per_m2": -19.9, "asymmetry": 0.18, "Vzz_axis": "at 51° to its shortest bond (to S)", "isotope": "209Bi", "quadrupole_coupling_size_MHz": 203, "highest_NQR_line_MHz": 33.8}, "In1": {"Vzz_1e21_V_per_m2": -1.51, "asymmetry": 0.0, "isotope": "115In", "quadrupole_coupling_size_MHz": 28.3, "highest_NQR_line_MHz": 4.71}, "In2": {"Vzz_1e21_V_per_m2": 1.97, "asymmetry": 0.0, "isotope": "115In", "quadrupole_coupling_size_MHz": 36.7, "highest_NQR_line_MHz": 6.12}, "S1": {"Vzz_1e21_V_per_m2": 5.77, "asymmetry": 0.0, "isotope": "33S", "quadrupole_coupling_size_MHz": 9.69, "highest_NQR_line_MHz": 4.84}, "S2": {"Vzz_1e21_V_per_m2": 6.83, "asymmetry": 0.04, "isotope": "33S", "quadrupole_coupling_size_MHz": 11.5, "highest_NQR_line_MHz": 5.73}}}, "ground_state": {"method": "r²SCAN+rVV10", "program": "dft", "energy_above_hull_meV_per_atom": 125, "magnetic_order": "none"}, "notes_on_the_results": {"notes": ["At Bi, a coarser mesh of k-points changes the gradient by 6%.", "By Löwdin's projections, Bi's p orbital along the axis of Vzz holds 0.76 electrons, and the two across it 0.70 each on average. These counts move charge from anions to cations, so they compare only between sites with like neighbours, and to about 0.03 electron. In our tests an imbalance of under 0.2 electron followed the gradient poorly.", "At In1, In2, S1 and S2, a coarser mesh of k-points may change the gradient by up to a quarter, or by 0.04 × 10²¹ V/m² where it is small.", "The remaining notes are on the crystal's structure and ground state.", "Spin–orbit coupling takes the ground state's density of states at the Fermi level from 0.22 to 0.32 per eV per atom."]}, "run_times": {"this_property": ["r²SCAN+rVV10 single point with electric field gradients, 2 runs (14 atoms, 800 eV cutoff): 22 s (7×7×7 k-mesh) and 29 s (8×8×8 k-mesh) on 16 vCPUs (AMD EPYC).", "r²SCAN+rVV10 single point (14 atoms, 7×7×7 k-mesh): 16 s on 16 vCPUs (AMD EPYC).", "Together these used 18 vCPU-minutes."]}}